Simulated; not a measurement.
{"formula": "K2SeS2O6", "space_group": "P2_1/c", "property": "spin–orbit splittings at the band edges", "method": {"name": "r²SCAN with spin–orbit coupling", "program": "dft", "known_error": "In our tests on 11 semiconductors with no atom heavier than tellurium, r²SCAN's split-off energies were typically 5% under the measured ones (in Carrier and Wei, arXiv:cond-mat/0403409), while its gaps are usually too narrow, and its spin splittings have had only one test against measurement (Sakano et al., arXiv:1205.3005)."}, "notes": ["The bands, and so the gap, were made self-consistent with spin–orbit coupling, with no atom moved.", "The crystal has an inversion, which with time reversal keeps every level twofold, so no band's spins are split.", "Coordinates of k are in the reciprocal axes of the conventional cell.", "The remaining notes are on the crystal's structure and ground state.", "The gap in r²SCAN is typically 20 to 30% too narrow, by our tests."], "values": {"r²SCAN_gap_without_the_coupling_eV": 3.51, "r²SCAN_gap_with_the_coupling_eV": 3.51, "valence_top_at": "zone-boundary point k = (0.5, 0, 0)", "conduction_bottom_at": "zone-boundary point k = (0.5, 0, 0)", "valence_spin_splitting_meV": 0, "valence_spin_splitting_coefficient_α_eV_Å": 0, "conduction_spin_splitting_meV": 0, "conduction_spin_splitting_coefficient_α_eV_Å": 0}, "structure": {"cell": {"a": 9.602, "b": 5.985, "c": 15.143, "beta": 110.14}, "sites": [["K", "4e", 0.0522, 0.2201, 0.1846], ["K", "4e", 0.2765, 0.2286, 0.9699], ["Se", "4e", 0.3686, 0.6686, 0.6991], ["S", "4e", 0.1523, 0.7104, 0.0893], ["S", "4e", 0.3061, 0.7413, 0.8286], ["O", "4e", 0.0345, 0.7293, 0.6254], ["O", "4e", 0.1521, 0.6638, 0.5069], ["O", "4e", 0.1663, 0.0302, 0.58], ["O", "4e", 0.2093, 0.5563, 0.8337], ["O", "4e", 0.2286, 0.5439, 0.3128], ["O", "4e", 0.4478, 0.7429, 0.9051]], "relaxed_in": "r²SCAN", "starting_structure": "a measured one from the Crystallography Open Database"}, "ground_state": {"method": "r²SCAN", "program": "dft", "energy_above_hull_meV_per_atom": 57, "magnetic_order": "none"}, "notes_on_the_results": {"notes": ["Without the coupling, neither edge is a threefold level that lies clear of the other bands, so no split-off energy is given."]}, "run_times": {"this_property": ["r²SCAN+SOC single point with band energies (44 atoms, 12 k-points, with a search for the band edges over many further k-points): 31 s on 16 vCPUs (AMD EPYC)."]}}